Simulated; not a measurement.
{"conductor": "Ru (hcp)", "boundary": "(40-43)[1-210] symmetric tilt boundary", "disorientation_deg": 45, "series": ["The resistance of grain boundaries in Ru (hcp): symmetric tilt about [1-210]", "The resistance of grain boundaries in Ru (hcp): twins by 180° about the boundary's normal", "The resistance of the (40-43)[1-210] symmetric tilt boundary in hcp conductors"], "method": "Landauer transmission at zero bias between two semi-infinite perfect crystals, from plane-wave PAW DFT in our DFT code, in r²SCAN, PBEsol and LAK (the meta-GGA of Lebeda, Aschebrock and Kümmel), all on one structure. The junction's potential comes from a slab of 192 atoms, with about 15 Å or more of each crystal, k-points that span 38 Å or more, a Gaussian smearing of 0.1 eV and no search for lower electronic states. Each crystal's potential comes from a bulk run of its own. The plane waves fade out smoothly around 450 eV in r²SCAN, 360 eV in PBEsol and 570 eV in LAK. The conductance per area, G, is averaged over the electrons' energies at 300 K, with the atoms at rest, and is summed over 428 inequivalent k-points in r²SCAN, which the program refined. With G₁ and G₂ the perfect crystals' ballistic conductances, the specific resistance is 1/G − (1/G₁ + 1/G₂)/2, a formula that takes the arriving electrons' directions to be randomised. 1 fΩ m² is 10⁻¹⁵ Ω m². In r²SCAN, PBEsol and LAK we left out the program's second self-consistent run, at 300 K and on refined k-points.", "structure_found_by": "The clean boundary is flat, ordered and at 0 K. 721 trials on interatomic potentials, ranked by the learned potential PET-MAD, proposed its forms. r²SCAN relaxed the best in a periodic bicrystal, whose boundaries are about 15 Å apart, and this is the lowest that ended soundly, or the simplest that ties with it. It was then set between two perfect crystals at r²SCAN's lattice, which were held at the offset of that bicrystal's grains, and r²SCAN relaxed the 22 Å between them again, in a slab with about 7 Å or more of each.", "tests": "On 15 ordered grain boundaries in 11 conductors, 25 Å of each crystal in the slab changed the resistance by at most 0.5%. Relaxing a region about 10 Å thicker around each of those boundaries changed its resistance by at most 2%. As a second code, SIESTA with TBtrans repeated 200 of our smaller ordered boundaries in PBEsol, on the same structures and by the same formula. Of those, 95 had a guest, and 183 were drawn at random. It gave no result on 2 more. Our DFT code's whole resistance differed from SIESTA's by a median 1.3%, and by at most 20%.", "lab_check": "This method missed its lab check. As a share of what measured polycrystals show for each boundary crossed, which is itself uncertain by up to twofold, the median resistance of clean coincidence boundaries was about 90% in Al, 20% in Cu and 20% in Ni. Against less certain measurements it was about 50% in Au and 80% in Mo. Aluminium's coherent twin resisted 9 times as much as in its one measurement, in each of two programs. Earlier studies by this method missed too, as real boundaries in bulk metals resisted more than the calculated ones.", "results": {"r²SCAN": {"specific_resistance_fOhm_m2": 0.679, "conductance_per_fOhm_m2": 0.758, "perfect_crystal's_ballistic_conductance_per_fOhm_m2": 1.56, "percent_of_channels_reflected": 51.5, "program's_estimate_of_the_k_sum's_error_in_the_conductance_percent": 0.9}, "PBEsol": {"specific_resistance_fOhm_m2": 0.682, "conductance_per_fOhm_m2": 0.7545, "perfect_crystal's_ballistic_conductance_per_fOhm_m2": 1.55, "percent_of_channels_reflected": 51.5, "program's_estimate_of_the_k_sum's_error_in_the_conductance_percent": 0.9}, "LAK": {"specific_resistance_fOhm_m2": 0.682, "conductance_per_fOhm_m2": 0.7577, "perfect_crystal's_ballistic_conductance_per_fOhm_m2": 1.57, "percent_of_channels_reflected": 51.6, "program's_estimate_of_the_k_sum's_error_in_the_conductance_percent": 0.9}}, "range_across_methods_as_percent_of_their_mean": 0.5, "resistivity_that_one_such_boundary_across_a_line_every_10_nm_would_add_uOhm_cm": {"r²SCAN": 6.79, "PBEsol": 6.82, "LAK": 6.82}, "copper_calculated_likewise": {"boundary": "Σ5 (210)[001] symmetric tilt boundary", "specific_resistance_fOhm_m2": {"r²SCAN": 0.142, "PBEsol": 0.14, "LAK": 0.146}, "this_boundary's_over_that": {"r²SCAN": 4.8, "PBEsol": 4.9, "LAK": 4.7}}, "the_boundary": {"about": "In r²SCAN, for the clean boundary in the periodic bicrystal. A bond joins atoms within 3.24 Å. An atom is disturbed if its neighbours lie, as a root mean square, over a tenth of the shortest bond from their places in either grain.", "lattice_constants_A": [2.704, 2.704, 4.262], "energy_J_m2": 1.778, "excess_volume_A3_per_A2": 0.19, "repeat's_area_A2": 49.9, "the_boundary's_plane_is": "no mirror or glide plane", "disturbed_atoms_per_nm2": 36.1, "net_bonds_missing_per_nm2": 6.0, "shortest_distances_A": {"bicrystal": {"Ru–Ru": 2.47}, "bulk": {"Ru–Ru": 2.64}}}, "its_electrons": {"method": "r²SCAN", "percent_reflected_at_0.15_eV_below_the_Fermi_level_at_it_and_0.15_eV_above": [51, 51, 52], "least_and_most_Bader_charge_e": {"between_the_crystals": {"Ru": [-0.04, 0.03]}, "in_the_lower_crystal": {"Ru": 0.0}}}, "structure": {"repeat_in_the_plane_A": [[2.7041, 0.0, 0.0], [-1.3521, 18.4401, 0.0]], "lower_crystal": {"fills_the_heights_below_A": 4.467, "vectors_A": [[-2.7041, 0.0, 0.0], [1.3521, -18.4401, 0.0], [-1.3521, 4.8331, 0.5413]], "atoms_A": [["Ru", -0.676, 11.383, 7.489], ["Ru", 0.676, 9.71, 9.023]]}, "atoms_between_A": [["Ru", 0.676, 7.932, 4.686], ["Ru", 2.028, 5.658, 4.779], ["Ru", -0.676, 12.76, 5.231], ["Ru", 0.676, 10.495, 5.323], ["Ru", 0.676, 17.588, 5.794], ["Ru", -0.676, 15.322, 5.871], ["Ru", 0.676, 3.984, 6.307], ["Ru", 2.028, 1.707, 6.405], ["Ru", 2.028, 8.826, 6.853], ["Ru", 0.676, 6.565, 6.932], ["Ru", 0.676, 13.646, 7.396], ["Ru", -0.676, 11.375, 7.484], ["Ru", 0.676, 0.038, 7.964], ["Ru", 0.676, 16.213, 8.054], ["Ru", 2.028, 4.894, 8.44], ["Ru", 0.676, 2.598, 8.557], ["Ru", 0.676, 9.711, 9.037], ["Ru", 2.028, 7.478, 9.1], ["Ru", -0.676, 14.502, 9.542], ["Ru", 0.676, 12.235, 9.653], ["Ru", 2.028, 0.953, 10.168], ["Ru", -0.676, 17.129, 10.238], ["Ru", 0.676, 5.826, 10.585], ["Ru", 2.028, 3.53, 10.675], ["Ru", -0.676, 10.565, 11.23], ["Ru", 0.676, 8.362, 11.316], ["Ru", 0.676, 15.367, 11.666], ["Ru", -0.676, 13.076, 11.814], ["Ru", 0.676, 1.932, 12.282], ["Ru", 0.676, 18.081, 12.487], ["Ru", 0.676, 4.451, 12.696], ["Ru", 2.028, 6.687, 12.777], ["Ru", 0.676, 11.323, 13.475], ["Ru", -0.676, 16.121, 13.709], ["Ru", 2.028, 9.106, 13.76], ["Ru", 0.676, 13.884, 13.923], ["Ru", 2.028, 3.318, 14.613], ["Ru", 0.676, 0.986, 14.613], ["Ru", 0.676, 5.739, 14.83], ["Ru", 0.676, 17.47, 15.425], ["Ru", -0.676, 12.335, 15.544], ["Ru", -0.676, 14.876, 15.969], ["Ru", 0.676, 9.873, 15.986], ["Ru", 2.028, 7.528, 16.115], ["Ru", 0.676, 2.591, 16.789], ["Ru", 2.028, 4.821, 16.885], ["Ru", 0.676, 0.059, 17.512], ["Ru", 0.676, 16.28, 17.61], ["Ru", 0.676, 13.634, 17.832], ["Ru", -0.676, 11.377, 17.873], ["Ru", 0.676, 6.605, 18.301], ["Ru", 2.028, 8.863, 18.363], ["Ru", 2.028, 1.747, 18.985], ["Ru", 0.676, 4.026, 19.052], ["Ru", -0.676, 15.311, 19.574], ["Ru", 0.676, 17.638, 19.709], ["Ru", 0.676, 10.514, 19.98], ["Ru", -0.676, 12.768, 20.124], ["Ru", 2.028, 5.702, 20.54], ["Ru", 0.676, 7.967, 20.574], ["Ru", 0.676, 0.882, 21.178], ["Ru", 2.028, 3.141, 21.22], ["Ru", 0.676, 14.424, 21.703], ["Ru", -0.676, 16.713, 21.819], ["Ru", -0.676, 9.61, 22.169], ["Ru", 0.676, 11.873, 22.278], ["Ru", 0.676, 4.813, 22.732], ["Ru", 2.028, 7.07, 22.795], ["Ru", 0.676, 18.402, 23.317], ["Ru", 0.676, 2.245, 23.397], ["Ru", -0.676, 13.543, 23.846], ["Ru", 0.676, 15.819, 23.948], ["Ru", 0.676, 8.73, 24.352], ["Ru", -0.676, 10.985, 24.446], ["Ru", 2.028, 3.913, 24.912], ["Ru", 0.676, 6.18, 24.985], ["Ru", -0.676, 17.501, 25.463], ["Ru", 2.028, 1.338, 25.548], ["Ru", 0.676, 12.658, 25.995], ["Ru", -0.676, 14.93, 26.097]], "upper_crystal": {"fills_the_heights_above_A": 26.31, "vectors_A": [[2.7041, 0.0, 0.0], [-1.3521, 18.4401, 0.0], [1.3521, -4.8331, 0.5413]], "atoms_A": [["Ru", 2.028, 7.057, 22.836], ["Ru", 0.676, 8.73, 24.37]]}}, "run_times": ["r²SCAN relaxation between two leads, in our DFT code (132 atoms): 20 s on one H200.", "r²SCAN transmission in our DFT code (192 atoms): 8,688 s on 32 vCPUs (Intel Xeon).", "PBEsol transmission in our DFT code (192 atoms): 8,211 s on 32 vCPUs (Intel Xeon).", "LAK transmission in our DFT code (192 atoms): 6,058 s on 32 vCPUs (Intel Xeon)."]}